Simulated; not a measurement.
{"title": "First ligand exchange, on β-Si₃N₄(0001) with 6.0 NH₂ and 6.0 NH per nm²: Si₂Cl₆ binds at N–H and loses SiCl₃ as SiHCl₃", "sort": "first ligand exchange", "process": "Steps of this sort occur in a precursor's half-cycle of atomic layer deposition. These molecules and this surface are one of many combinations that were calculated for comparison, and need not be a working process.", "equation": "N–H* + Si₂Cl₆ → N–SiCl₃* + SiHCl₃", "notation": "A star marks what is bound to the surface. SiCl₃ is trichlorosilyl.", "surface": "β-Si₃N₄(0001) with 6.0 NH₂ and 6.0 NH per nm²", "molecules": ["Si₂Cl₆, hexachlorodisilane (HCDS)", "SiHCl₃, trichlorosilane (TCS)"], "series": [{"series": "on several surfaces: Si₂Cl₆ binds at X–H and loses SiCl₃ as SiHCl₃", "what_changes": "the surface", "here": "β-Si₃N₄(0001) with 6.0 NH₂ and 6.0 NH per nm²"}, {"series": "on β-Si₃N₄(0001) with 6.0 NH₂ and 6.0 NH per nm²: SiCl₃L binds at N–H and loses L as HL", "what_changes": "the ligand L", "here": "SiCl₃"}, {"series": "on β-Si₃N₄(0001) with 6.0 NH₂ and 6.0 NH per nm²: Si₂Cl₆ binds at N–H and loses L as HL", "what_changes": "which ligand L reacts", "here": "SiCl₃"}], "method": {"slab": "The slab was cut from the bulk crystal, with five atomic planes. Its lowest layers are held at the bulk's places, and their cut bonds are capped with H. Its top was annealed with the learned potential PET-MAD-S 1.6, and r²SCAN+rVV10 then chose among several forms. The cell has r²SCAN+rVV10's own lattice constants. The crystal's own narrow channels run straight through the slab, to its held back. For this record DFT relaxed all but the 60 held atoms of the slab's 159 (Si₄₅N₆₉H₄₅), in a periodic cell of 13.16 by 13.16 Å at 120° (1.50 nm²) that is 27.5 Å high.", "dft": "Plane-wave PAW DFT in our DFT code, with a cutoff of 510 eV (around which the plane waves fade out), the Γ point alone, Gaussian smearing of 0.01 eV and a dipole correction. Each gas is one molecule in a box, at the same cutoff. Structures were converged on r²SCAN+rVV10's own forces, to 0.03 eV/Å unless a doubt says otherwise, by our optimiser, in which a learned potential only chooses the next point. Each energy is then a single point with a search for lower electronic states, magnetic ones included. The values in HSE06-D3(BJ), rev-vdW-DF2, RPBE and ωB97M-V are such single points on r²SCAN+rVV10's structures, and not those methods' own minima or saddles. RPBE has no dispersion term, so can put a state that dispersion binds, as it does a large adsorbed molecule, far too high.", "search": "Paths were searched with the potential PET-MAD (PET-MAD-S 1.6, learned from r²SCAN without spin), with D3(BJ) added. From 4 choices of reacting atoms it relaxed 201 poses with the bonds half made, tried to climb from 15 of them to saddles, and drove the bonds from 20 other starts, and found 10 paths, repeats included. The choices were of these sorts: at an NH₂ bonded to one Si, with that group's own hydrogen; at an NH bonded to two Si, with that group's own hydrogen; at an NH₂ bonded to one Si, whose proton is passed on by an NH bonded to two Si; at an NH bonded to two Si, whose proton is passed on by an NH₂ bonded to one Si. A second learned potential made 132 further searches for saddles and relaxed 200 poses of the adsorbed gas. The path that is given began as the second potential's proposal. 5 of the lowest paths were then tried in DFT. The record gives one that runs downhill from the gas if there is one, and otherwise the lowest, preferring those without side reactions. Each saddle has a negative curvature in DFT, and was followed down on both sides. A lower path, or another reaction altogether, may exist. Any barrier between the gas and the path's start wasn't searched for in DFT.", "zero_point_terms": "They are harmonic, from the vibrations of 12 atoms at and around the reacting bonds, with all the others held. Each is for r²SCAN+rVV10's own states, and needn't suit a method whose value is between others. ", "warnings": "The optimiser's points go through the program's interface for dynamics, which can warn of a trajectory's energy whenever the search jumps to an unrelated structure. A real change of electronic state at a given structure shows against its single point, and is then listed as a doubt."}, "known_errors": ["This sort of step missed our check against measurements. Against 4 measured apparent activation energies, of silanes with silica's OH and of water with Al–CH₃, with zero-point terms added, r²SCAN+rVV10 was off by 0.27 eV on average (31% of their mean size), and too low in 2. On the same structures the error was 0.26 eV (30%) in HSE06-D3(BJ), 0.28 eV (33%) in rev-vdW-DF2, 0.48 eV (56%) in RPBE. Of 5 differences over 0.3 eV between those cases, r²SCAN+rVV10 had the right sign in 3, and was off by 0.45 eV (55%) on average. One reference was measured in supercritical CO₂, and one is our slope through two measured rates. No barrier of a metal precursor, or on a nitride, was checked. As a rough test of energies, one molecule's ligand exchanges in r²SCAN+rVV10 released this share of a whole cycle's measured heat, which includes the film's condensation: 72% for Al₂O₃.", "In 97 random steps of this kind, searched with one potential, a second search with twice the tries found a path more than 0.1 eV lower, or one with no barrier, in 16, where barriers averaged 0.9 eV. Three slower ones hadn't ended, and neither search can find a mechanism that wasn't among its routes.", "On our structures, mostly of non-metals, VASP's single points repeated 133 of r²SCAN+rVV10's barriers to 0.008 eV on average (1% of their mean size), and 159 reaction energies to 0.012 eV (1%). A finer k-mesh moved such values by under 0.01 eV on average (under 1%), and by 0.17 eV at most.", "Energies are electronic ones, extrapolated to no smearing, with no zero-point, thermal or entropy terms and no spin–orbit coupling. They hold for this slab and coverage, and the slab's size wasn't varied for this case."], "doubts": ["Some of these results are doubtful; see the notes after them."], "reacting_bonds": {"site_and_mechanism": "at an NH₂ bonded to one Si, with that group's own hydrogen", "bonds_to_form": ["H137–Si162", "Si160–N134"], "bonds_to_break": ["N134–H137", "Si160–Si162"]}, "outcome": "Two saddles were found on the path.", "values": [{"quantity": "barrier", "definition": "The energy of saddle 2 less that of the adsorbed complex. It's the path's largest rise from a minimum to a later saddle. The path itself starts 0.41 eV above the latter, and no barrier between those two was calculated.", "eV": {"r²SCAN+rVV10": 1.29, "HSE06-D3(BJ)": 1.29, "rev-vdW-DF2": 1.23, "RPBE": 1.33, "ωB97M-V": 1.27}, "agreement": "The slab's 4 methods with dispersion span 0.06 eV, or 5% of r²SCAN+rVV10's value.", "zero_point_term_to_add_eV": {"r²SCAN+rVV10": -0.17}}, {"quantity": "saddle's energy from the gas", "definition": "The energy of saddle 2 less that of the reactants apart. It's negative where the saddle lies below the gas's level.", "eV": {"r²SCAN+rVV10": 0.42, "HSE06-D3(BJ)": 0.18, "rev-vdW-DF2": 0.51, "RPBE": 2.18, "ωB97M-V": 0.31}, "agreement": "The slab's 4 methods with dispersion agree on the sign, and span 0.33 eV, or 79% of r²SCAN+rVV10's value. RPBE, without dispersion, has the same sign as r²SCAN+rVV10.", "zero_point_term_to_add_eV": {"r²SCAN+rVV10": -0.11}}, {"quantity": "reverse barrier", "definition": "The energy of saddle 2 less that of the path's end. It's the largest such rise on the way back from the path's end.", "eV": {"r²SCAN+rVV10": 2.14, "HSE06-D3(BJ)": 2.08, "rev-vdW-DF2": 1.99, "RPBE": 2.19, "ωB97M-V": 2.23}, "agreement": "The slab's 4 methods with dispersion span 0.24 eV, or 11% of r²SCAN+rVV10's value.", "zero_point_term_to_add_eV": {"r²SCAN+rVV10": -0.07}}, {"quantity": "largest rise", "definition": "Each method's own largest rise from one state to a later one, between the reactants and the products, among the states that it calculated. In r²SCAN+rVV10 it's from the adsorbed complex to saddle 2.", "eV": {"r²SCAN+rVV10": 1.29, "HSE06-D3(BJ)": 1.29, "rev-vdW-DF2": 1.23, "RPBE": 2.18, "ωB97M-V": 1.27}, "agreement": "The slab's 4 methods with dispersion span 0.06 eV, or 5% of r²SCAN+rVV10's value.", "zero_point_term_to_add_eV": {"r²SCAN+rVV10": -0.17}}, {"quantity": "adsorption energy", "definition": "The energy of the adsorbed complex less that of the reactants apart. It's negative where the gas binds. In that state N134–Si160 formed already, though none of the step's bonds has parted. The value includes a change of the surface's own, in which N134–H140 parted. Only places near the reacting sites were searched.", "eV": {"r²SCAN+rVV10": -0.88, "HSE06-D3(BJ)": -1.1, "rev-vdW-DF2": -0.72, "RPBE": 0.85, "ωB97M-V": -0.96}, "agreement": "The slab's 4 methods with dispersion agree on the sign, and span 0.38 eV, or 43% of r²SCAN+rVV10's value. RPBE, without dispersion, has the opposite sign to r²SCAN+rVV10.", "zero_point_term_to_add_eV": {"r²SCAN+rVV10": 0.05}}, {"quantity": "reaction energy", "definition": "The energy of the products apart less that of the reactants apart. It's negative where the step releases energy. The surface after was relaxed from this path's end, and may not be in its lowest form.", "eV": {"r²SCAN+rVV10": -1.21, "HSE06-D3(BJ)": -1.28, "rev-vdW-DF2": -1.08, "RPBE": -0.54, "ωB97M-V": -1.32}, "agreement": "The slab's 4 methods with dispersion agree on the sign, and span 0.24 eV, or 20% of r²SCAN+rVV10's value. RPBE, without dispersion, has the same sign as r²SCAN+rVV10.", "zero_point_term_to_add_eV": {"r²SCAN+rVV10": -0.07}}, {"quantity": "reaction energy before anything leaves", "definition": "The energy of the path's end less that of the reactants apart.", "eV": {"r²SCAN+rVV10": -1.72, "HSE06-D3(BJ)": -1.9, "rev-vdW-DF2": -1.49, "RPBE": -0.01, "ωB97M-V": -1.92}, "agreement": "The slab's 4 methods with dispersion agree on the sign, and span 0.43 eV, or 25% of r²SCAN+rVV10's value.", "zero_point_term_to_add_eV": {"r²SCAN+rVV10": -0.04}}, {"quantity": "desorption energy of what leaves", "definition": "The energy of the products apart less that of the path's end. It includes the surface's relaxation afterwards, and no barrier to it was searched for.", "eV": {"r²SCAN+rVV10": 0.51, "HSE06-D3(BJ)": 0.62, "rev-vdW-DF2": 0.4, "RPBE": -0.53, "ωB97M-V": 0.6}, "agreement": "The slab's 4 methods with dispersion agree on the sign, and span 0.22 eV, or 43% of r²SCAN+rVV10's value. RPBE, without dispersion, has the opposite sign to r²SCAN+rVV10.", "zero_point_term_to_add_eV": {"r²SCAN+rVV10": -0.02}}], "rate_constants": {"about": "log₁₀ of rates in s⁻¹ over one saddle at one site, by harmonic transition-state theory. Each takes its method's energies, and r²SCAN+rVV10's quantum vibrations of the atoms that the zero-point terms cover, with those under 50 cm⁻¹ raised to that. The spread is that of the methods with dispersion. It isn't the whole error, since tunnelling, other paths, anharmonic motion and the other atoms' entropy are left out. None is given where a barrier is too low for the theory, or from a molecule that the method binds by under 3kT. They haven't been checked against measurements, and aren't rates of growth or etching.", "tables": [{"of": "From the gas over saddle 2. It's for a free site and an ideal gas at 1 Torr, and holds while adsorbed molecules mostly desorb again. None is given where they would mostly fill the site.", "rates": [{"celsius": 100, "log10_per_second": {"r²SCAN+rVV10": -5.1, "HSE06-D3(BJ)": null, "rev-vdW-DF2": -6.3, "RPBE": -28.9, "ωB97M-V": -3.6}}, {"celsius": 200, "log10_per_second": {"r²SCAN+rVV10": -4.0, "HSE06-D3(BJ)": -1.5, "rev-vdW-DF2": -5.0, "RPBE": -22.8, "ωB97M-V": -2.9}, "spread_in_decades": 3.5}, {"celsius": 300, "log10_per_second": {"r²SCAN+rVV10": -3.3, "HSE06-D3(BJ)": -1.3, "rev-vdW-DF2": -4.1, "RPBE": -18.9, "ωB97M-V": -2.4}, "spread_in_decades": 2.8}, {"celsius": 400, "log10_per_second": {"r²SCAN+rVV10": -2.8, "HSE06-D3(BJ)": -1.1, "rev-vdW-DF2": -3.5, "RPBE": -16.0, "ωB97M-V": -2.0}, "spread_in_decades": 2.4}]}, {"of": "From the adsorbed complex over saddle 2. The molecule can desorb instead, so this doesn't rank gases by how readily they react. ", "rates": [{"celsius": 100, "log10_per_second": {"r²SCAN+rVV10": -2.1, "HSE06-D3(BJ)": -2.0, "rev-vdW-DF2": -1.2, "RPBE": null, "ωB97M-V": -1.8}, "spread_in_decades": 0.9}, {"celsius": 200, "log10_per_second": {"r²SCAN+rVV10": 1.2, "HSE06-D3(BJ)": 1.3, "rev-vdW-DF2": 1.9, "RPBE": null, "ωB97M-V": 1.5}, "spread_in_decades": 0.7}, {"celsius": 300, "log10_per_second": {"r²SCAN+rVV10": 3.4, "HSE06-D3(BJ)": 3.5, "rev-vdW-DF2": 4.0, "RPBE": null, "ωB97M-V": 3.6}, "spread_in_decades": 0.6}, {"celsius": 400, "log10_per_second": {"r²SCAN+rVV10": 4.9, "HSE06-D3(BJ)": 5.0, "rev-vdW-DF2": 5.4, "RPBE": null, "ωB97M-V": 5.1}, "spread_in_decades": 0.5}]}, {"of": "Backwards from the path's end over saddle 2. The molecule can desorb instead, so this doesn't rank gases by how readily they react.", "rates": [{"celsius": 100, "log10_per_second": {"r²SCAN+rVV10": -15.6, "HSE06-D3(BJ)": -14.8, "rev-vdW-DF2": -13.6, "RPBE": null, "ωB97M-V": -16.8}, "spread_in_decades": 3.2}, {"celsius": 200, "log10_per_second": {"r²SCAN+rVV10": -9.6, "HSE06-D3(BJ)": -9.0, "rev-vdW-DF2": -8.1, "RPBE": null, "ωB97M-V": -10.6}, "spread_in_decades": 2.5}, {"celsius": 300, "log10_per_second": {"r²SCAN+rVV10": -5.7, "HSE06-D3(BJ)": -5.2, "rev-vdW-DF2": -4.4, "RPBE": null, "ωB97M-V": -6.5}, "spread_in_decades": 2.1}, {"celsius": 400, "log10_per_second": {"r²SCAN+rVV10": -3.0, "HSE06-D3(BJ)": -2.5, "rev-vdW-DF2": -1.9, "RPBE": null, "ωB97M-V": -3.6}, "spread_in_decades": 1.7}]}]}, "notes": ["A separate search over sites and conformers found no product of this equation alone that lies more than 0.05 eV below this path's."], "states": {"about": "All of these are r²SCAN+rVV10's, unless a key names another method. An atom's number is its place in the cell, and a bonded neighbour is any atom within about 1.3 times the sum of the covalent radii, which at a saddle can be a mere contact. Energies count from the surface before the step, with any arriving gas far away. An imaginary wavenumber is from DFT's curvature along a direction that the optimiser's model gave, so its size is a lower limit. Stiff vibrations are the harmonic ones above 1300 cm⁻¹, of the atoms around the reacting bonds alone. A slab's gap and edges are those of the whole thin slab at its k-points, surface states and underside included, so they aren't the material's own. Where a molecule has no bound empty level, its LUMO is a state of its box. The dipole is the whole cell's, and is positive where its positive end is on top.", "in_order": [{"state": "the surface before the step", "is": "a minimum", "lengths_Å": {"N134–H137": 1.01}, "stiff_vibrations_per_cm": [1536, 3524, 3625], "bonded_neighbours_Å": {"N134": "H140 1.01, H137 1.01, Si86 1.73", "H137": "N134 1.01"}, "bader_charges_e": {"N134": -1.57, "H137": 0.36}, "gap_eV": {"r²SCAN+rVV10": 3.73, "HSE06-D3(BJ)": 4.21}, "band_edges_from_the_vacuum_eV": {"r²SCAN+rVV10": {"highest_filled": -4.25, "lowest_empty": -0.52}, "HSE06-D3(BJ)": {"highest_filled": -4.84, "lowest_empty": -0.63}}, "dipole_e_Å": 0.76}, {"state": "the arriving gas", "is": "a molecule of Si₂Cl₆", "lengths_Å": {"Si160–Si162": 2.33}, "bonded_neighbours_Å": {"Si160": "Cl166 2.03, Cl165 2.03, Cl167 2.03, Si162 2.33", "Si162": "Cl161 2.03, Cl164 2.03, Cl163 2.03, Si160 2.33"}, "bader_charges_e": {"Si160": 2.27, "Si162": 2.27}, "homo_lumo_gap_eV": {"r²SCAN+rVV10": 6.07, "HSE06-D3(BJ)": 6.81}}, {"state": "the adsorbed complex", "is": "a minimum off the path, the lowest that was found with the gas whole, which may lie at another site", "energy_eV": -0.88, "lengths_Å": {"Si160–Si162": 2.37, "Si160–N134": 1.73, "Si160–H137": 2.22}, "stiff_vibrations_per_cm": [2911, 3439], "bonded_neighbours_Å": {"N134": "H137 1.02, Si160 1.73, Si86 1.74", "H137": "N134 1.02", "Si160": "N134 1.73, Cl167 2.09, Cl166 2.20, Cl165 2.37, Si162 2.37", "Si162": "Cl164 2.04, Cl161 2.06, Cl163 2.07, Si160 2.37"}, "bader_charges_e": {"N134": -1.98, "H137": 0.4, "Si160": 2.5, "Si162": 2.03, "sum over the atoms from the gas": -0.09}, "gap_eV": {"r²SCAN+rVV10": 4.19, "HSE06-D3(BJ)": 5.06}, "dipole_e_Å": -0.8, "other_bonds_since_the_reactants": "N104–H140 formed, and N134–H140 parted"}, {"state": "the path's start", "is": "a minimum", "energy_eV": -0.46, "lengths_Å": {"H137–Si162": 3.08, "Si160–N134": 1.83, "N134–H137": 1.03, "Si160–Si162": 2.38}}, {"state": "saddle 1", "is": "a saddle", "energy_eV": 0.34, "lengths_Å": {"H137–Si162": 2.98, "Si160–N134": 1.78, "N134–H137": 1.03, "Si160–Si162": 3.34}, "angles_deg": {"N134–H137–Si162": 124, "Si160–Si162–H137": 41, "H137–N134–Si160": 103, "Si162–Si160–N134": 85}, "imaginary_wavenumber_per_cm": 77, "stiff_vibrations_per_cm": [1311, 1545, 2047, 3306], "bonded_neighbours_Å": {"N134": "H137 1.03, H140 1.11, Si160 1.78, Si86 1.88", "H137": "N134 1.03", "Si160": "N134 1.78, Cl165 2.02, Cl167 2.03, Cl166 2.06", "Si162": "Cl163 2.11, Cl161 2.16, Cl164 2.16"}, "bader_charges_e": {"N134": -1.83, "H137": 0.44, "Si160": 3.02, "Si162": 1.6}, "gap_eV": {"r²SCAN+rVV10": 3.28, "HSE06-D3(BJ)": 3.91}, "dipole_e_Å": -0.97}, {"state": "intermediate 1", "is": "a minimum", "energy_eV": 0.31, "lengths_Å": {"H137–Si162": 3.02, "Si160–N134": 1.78, "N134–H137": 1.03, "Si160–Si162": 3.71}}, {"state": "saddle 2", "is": "a saddle", "energy_eV": 0.42, "lengths_Å": {"H137–Si162": 2.1, "Si160–N134": 1.76, "N134–H137": 1.24, "Si160–Si162": 3.68}, "angles_deg": {"N134–H137–Si162": 168, "Si160–Si162–H137": 33, "H137–N134–Si160": 95, "Si162–Si160–N134": 64}, "imaginary_wavenumber_per_cm": 773, "stiff_vibrations_per_cm": [1352, 1425, 3204], "bonded_neighbours_Å": {"N134": "H140 1.04, H137 1.24, Si160 1.76, Si86 1.88", "H137": "N134 1.24", "Si160": "N134 1.76, Cl166 2.01, Cl167 2.02, Cl165 2.02", "Si162": "Cl163 2.11, Cl164 2.12, Cl161 2.13"}, "bader_charges_e": {"N134": -1.82, "H137": 0.31, "Si160": 3.08, "Si162": 1.77}, "gap_eV": {"r²SCAN+rVV10": 4.09, "HSE06-D3(BJ)": 4.74}, "dipole_e_Å": -0.51}, {"state": "the path's end", "is": "a minimum", "energy_eV": -1.72, "lengths_Å": {"H137–Si162": 1.45, "Si160–N134": 1.66, "N134–H137": 4.94, "Si160–Si162": 5.5}, "stiff_vibrations_per_cm": [1322, 2378, 2994], "bonded_neighbours_Å": {"N134": "H140 1.04, Si160 1.66, Si86 1.74", "H137": "Si162 1.45", "Si160": "N134 1.66, Cl167 2.05, Cl165 2.05, Cl166 2.05", "Si162": "H137 1.45, Cl163 2.03, Cl164 2.05, Cl161 2.05"}, "bader_charges_e": {"N134": -2.08, "H137": -0.66, "Si160": 3.09, "Si162": 2.95}, "gap_eV": {"r²SCAN+rVV10": 3.98, "HSE06-D3(BJ)": 4.59}, "dipole_e_Å": -0.02}, {"state": "the surface after the step", "is": "a minimum", "lengths_Å": {"Si160–N134": 1.66}, "stiff_vibrations_per_cm": [1315, 2966], "bonded_neighbours_Å": {"N134": "H140 1.04, Si160 1.66, Si86 1.74", "Si160": "N134 1.66, Cl167 2.05, Cl166 2.05, Cl165 2.05"}, "bader_charges_e": {"N134": -2.08, "Si160": 3.08}, "gap_eV": {"r²SCAN+rVV10": 3.92, "HSE06-D3(BJ)": 4.48}, "band_edges_from_the_vacuum_eV": {"r²SCAN+rVV10": {"highest_filled": -4.88, "lowest_empty": -0.96}, "HSE06-D3(BJ)": {"highest_filled": -5.48, "lowest_empty": -1.0}}, "dipole_e_Å": 0.24}, {"state": "the leaving gas", "is": "a molecule of SiHCl₃", "lengths_Å": {"H137–Si162": 1.47}, "stiff_vibrations_per_cm": [2304], "bonded_neighbours_Å": {"H137": "Si162 1.47", "Si162": "H137 1.47, Cl163 2.03, Cl164 2.03, Cl161 2.03"}, "bader_charges_e": {"H137": -0.66, "Si162": 2.97}, "homo_lumo_gap_eV": {"r²SCAN+rVV10": 7.45, "HSE06-D3(BJ)": 8.21}}]}, "structures": {"about": "Positions in Å of the reacting groups and the atoms that hold them, with the vacuum along +z. The slab is periodic in its plane, so two bonded atoms may be printed a cell apart. The minima and saddles are r²SCAN+rVV10's.", "the path's start": "Si86 1.49 9.85 12.98; N134 1.56 8.71 14.46; H137 0.55 8.51 14.52; H140 1.89 7.77 14.02; Si160 2.08 8.81 16.21; Cl161 -1.11 7.13 17.32; Si162 0.11 8.78 17.55; Cl163 0.69 8.86 19.51; Cl164 -1.17 10.37 17.20; Cl165 2.17 6.62 16.63; Cl166 4.18 8.81 16.13; Cl167 2.11 10.98 16.60", "saddle 1": "Si86 1.48 9.87 12.97; N134 1.52 8.72 14.46; H137 0.51 8.68 14.66; H140 1.76 7.75 13.98; Si160 2.24 8.82 16.09; Cl161 -2.13 8.31 17.64; Si162 -0.77 9.89 17.06; Cl163 -0.16 10.55 18.97; Cl164 -2.21 11.43 16.55; Cl165 1.46 7.43 17.34; Cl166 4.13 8.09 15.73; Cl167 2.60 10.67 16.83", "saddle 2": "Si86 1.49 9.87 13.01; N134 1.54 8.95 14.64; H137 0.61 9.44 15.30; H140 1.24 8.00 14.35; Si160 2.60 8.72 16.02; Cl161 -1.82 8.58 17.69; Si162 -0.72 10.15 16.76; Cl163 0.12 11.13 18.42; Cl164 -2.28 11.49 16.28; Cl165 1.58 7.60 17.36; Cl166 4.29 7.74 15.59; Cl167 3.08 10.52 16.81", "the path's end": "Si86 1.53 9.83 13.02; N134 1.94 8.85 14.39; H137 -2.27 11.35 15.05; H140 1.84 7.86 14.08; Si160 2.30 8.92 16.01; Cl161 -4.38 10.73 16.97; Si162 -2.55 11.48 16.47; Cl163 -1.18 10.42 17.54; Cl164 -2.43 13.44 17.07; Cl165 1.04 7.72 17.10; Cl166 4.18 8.21 16.44; Cl167 2.23 10.81 16.78"}, "notes_on_the_results": {"doubts": ["The path's start lies 0.41 eV above the adsorbed complex. No path up to it was converged, so a higher saddle may lie there. Or a much easier way may start from that complex.", "By the adsorbed complex, N134–H140 parted too. The equation doesn't show that, and the energies include it."]}, "run_times": ["search for the step's paths with the learned potential PET-MAD and D3(BJ) (167 atoms): 9,715 s on 16 vCPUs (Intel Xeon).", "first guesses at the step's saddles with the learned potential PET-MAD and D3(BJ) (167 atoms): 729 s on 16 vCPUs (AMD EPYC).", "searches for saddles and their ends with a learned potential, and not DFT, 3 runs (167 atoms): 27 to 826 s each on one shared H100.", "turning groups about their bonds, with no energies: 5 s on 4 vCPUs (AMD EPYC).", "relaxations with a learned potential, and not DFT, 2 runs (162 to 167 atoms): 22 to 39 s each on one shared H100.", "checks of the proposed structures with the learned potential PET-MAD and D3(BJ), 2 runs (167 atoms): 43 to 581 s each on 8 vCPUs (AMD EPYC, Intel Xeon).", "r²SCAN+rVV10 relaxation in our DFT code, with the learned potential PET-MAD choosing the steps, 10 runs (159 to 167 atoms): 34 to 201 s each on 16 vCPUs (AMD EPYC, Intel Xeon).", "r²SCAN+rVV10 single point in our DFT code, with a search for lower electronic states, 15 runs (159 to 167 atoms): 48 to 143 s each on 16 vCPUs (AMD EPYC, Intel Xeon, Intel Xeon 6975P-C).", "r²SCAN+rVV10 relaxation of a molecule in our DFT code, with the learned potential PET-MAD choosing the steps, 3 runs (5 to 8 atoms): 21 to 78 s each on 8 vCPUs (AMD EPYC, Intel Xeon).", "r²SCAN+rVV10 single point of a molecule in our DFT code, with a search for lower electronic states, 3 runs (5 to 8 atoms): 29 to 66 s each on 8 vCPUs (AMD EPYC, Intel Xeon).", "r²SCAN+rVV10 search for saddles and their ends in our DFT code, with the learned potential PET-MAD choosing the steps (167 atoms): 1,802 s on 16 vCPUs (AMD EPYC).", "search for the lowest product with the learned potential PET-MAD and D3(BJ) (167 atoms): 565 s on 16 vCPUs (AMD EPYC).", "rev-vdW-DF2 single point of a molecule in our DFT code, with a search for lower electronic states, 2 runs (5 to 8 atoms): 16 to 17 s each on 8 vCPUs (AMD EPYC, Intel Xeon).", "RPBE single point of a molecule in our DFT code, with a search for lower electronic states, 2 runs (5 to 8 atoms): 8 to 11 s each on 8 vCPUs (AMD EPYC, Intel Xeon).", "HSE06-D3(BJ) single point of a molecule in our DFT code, with a search for lower electronic states (8 atoms): 14 s on one H200.", "ωB97M-V single point of a molecule in our DFT code, with a search for lower electronic states (8 atoms): 13 s on one H200.", "HSE06-D3(BJ) single point of a molecule in our DFT code, with a search for lower electronic states (5 atoms): 18 s on 8 vCPUs (Intel Xeon).", "ωB97M-V single point of a molecule in our DFT code, with a search for lower electronic states (5 atoms): 75 s on 8 vCPUs (Intel Xeon).", "rev-vdW-DF2 single point in our DFT code, with a search for lower electronic states (159 atoms): 31 s on 16 vCPUs (AMD EPYC).", "RPBE single point in our DFT code, with a search for lower electronic states (159 atoms): 21 s on 16 vCPUs (AMD EPYC).", "HSE06-D3(BJ) single point in our DFT code, with a search for lower electronic states (159 atoms): 18 s on one H200.", "ωB97M-V single point in our DFT code, with a search for lower electronic states (159 atoms): 23 s on one H200.", "rev-vdW-DF2 single points on 5 structures in our DFT code, with a search for lower electronic states (167 atoms): 217 s on 16 vCPUs (AMD EPYC).", "RPBE single points on 5 structures in our DFT code, with a search for lower electronic states (167 atoms): 599 s on 16 vCPUs (Intel Xeon).", "HSE06-D3(BJ) single points on 5 structures in our DFT code, with a search for lower electronic states (167 atoms): 1,352 s on 16 vCPUs (AMD EPYC).", "ωB97M-V single points on 5 structures in our DFT code, with a search for lower electronic states (167 atoms): 4,754 s on 16 vCPUs (AMD EPYC).", "r²SCAN+rVV10 force constants by finite differences in our DFT code, 6 runs (159 to 167 atoms): 237 to 1,673 s each on 16 vCPUs (AMD EPYC, Intel Xeon).", "r²SCAN+rVV10 force constants by finite differences in our DFT code, 2 runs (5 to 8 atoms): 77 to 207 s each on 8 vCPUs (AMD EPYC, Intel Xeon)."]}